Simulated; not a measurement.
{"molecule": "InMe3(SMe2)", "what": "The cross section and rate for the ionisation of (dimethyl sulfide)trimethylindium by electrons, with its polarisability, in the gas", "formula": "C5H15InS", "ligands": {"Me": "methyl", "SMe2": "dimethyl sulfide"}, "about": "Each species is calculated as one molecule in vacuum, in its lowest form found. Molecules are chosen to fill series, and some have never been made.", "series": ["The ions of MMe3(SMe2), in the gas", "The ions of In(SMe2)X3, in the gas", "The ions of InMe3L (L neutral), in the gas"], "method": {"structure": "The lowest form found of the neutral, a singlet, from starts that the learned potential OrbMol-v2 proposed. It was relaxed in ωB97X-D3(BJ), in PySCF.", "cross_section": "The binary-encounter-Bethe (BEB) model of Kim and Rudd (Phys. Rev. A 50, 3954), a formula with no fitted constant, on the binding and kinetic energies of Hartree–Fock orbitals from PySCF 2.15.1. Those are in def2-TZVP. The level with the largest share (100%) of the orbital that ωB97X-D3(BJ)'s ion lacks is moved to ωB97M-V's vertical ionisation energy, as is any that lies above that, and the others keep Hartree–Fock's energies, which are often too deep. The rates depend strongly on those levels, so they're rougher than the peak. It's the total over all the ions that a collision gives, but leaves out excitation followed by autoionisation. Orbitals of like energies are listed together. Atoms beyond Ne have that basis uncontracted, and SBKJC core potentials, after Huo and Kim (Chem. Phys. Lett. 319, 576). Ionisation from those cores is left out.", "on_G₀W₀'s_levels": "The same sum, on ωB97X-D3(BJ)'s orbitals in that basis, with their binding energies from PySCF's G₀W₀ (density-fitted, by analytic continuation), and with no level moved. Each estimates a band of the photoelectron spectrum, without spin–orbit coupling, though beyond about 20 eV a real band often breaks up into satellites. Levels that DFT puts deeper than 40 eV only keep DFT's energies, and are marked so. A level's make-up is Löwdin's, in the free atoms' orbitals.", "dipole_and_polarisability": "ωB97M-V without its VV10 term, in PySCF, with all electrons in x2c-TZVPPall and diffuse functions. The polarisability is the electronic part alone, from the dipole in small static fields."}, "checks_against_measurements": ["On 13 measured peak cross sections of main-group molecules (etchants, CO2 and halides of Si, Ga, Ge and Sn), BEB on Hartree–Fock's levels is off by a mean of 1.54 Å² (20.6%), and it misses the limits that were set beforehand (20% in values, 50% in their differences, and 85% of those with the right sign). Its mean signed error is -9.8%, and its largest is 3.71 Å². Its differences between related molecules are 38% off, and 10 of the 11 that are clearly not zero have the right sign. On those 13, BEB on G₀W₀'s levels is off by 22.7%, and misses the limits too. On 7 more (alcohols, oxides of nitrogen and C2H2), which are too few to judge, the two are off by 12.5% and 20.6%, or 16.1% and 19.5% with a rough value for SiMe4.", "The rates, and the cross sections away from the peak, aren't checked.", "On 240 measured photoelectron bands up to 20 eV, of 50 small closed-shell molecules with no metal (matched in order), G₀W₀ is off by a mean of 0.24 eV (1.6%) and at most 1.0 eV, which passes the limit of 3% that was set beforehand. On 58 measured first bands of closed shells, many with heavy atoms, G₀W₀ is off by a mean of 0.15 eV (1.3%) and at most 0.5 eV, which passes the limit of 3% that was set beforehand. Radicals' aren't checked.", "On 16 measured polarisabilities (of hydrides, halides, three metallocenes and OsO4), ωB97M-V is off by a mean of 0.31 Å³ (3.6%), which passes the limit of 6% that was set beforehand, as do its trends. It had no case like this one, so this counts as unchecked."], "vertical_ionisation_energy_eV": {"ωB97M-V": 8.49, "PBE0-D3(BJ)": 8.2, "r²SCAN-D4": 8.03, "B2GP-PLYP-D3(BJ)": 8.35, "CCSD(T)": 8.5}, "Hartree–Fock_orbitals_[binding_eV,kinetic_eV,electrons]": [[9.3, 31.6, 4, "moved to the ionisation energy"], [10.2, 25.2, 2], [12.4, 25.1, 2], [13.8, 25.2, 8], [14.1, 25.0, 6], [14.4, 28.9, 2], [16.1, 26.9, 2], [16.5, 26.0, 2], [17.2, 23.6, 4], [22.8, 26.9, 2], [23.7, 42.9, 4], [24.2, 37.9, 2], [26.5, 116.7, 6], [26.6, 88.5, 2], [26.6, 104.2, 2], [26.7, 67.7, 2], [30.0, 22.2, 2], [95.8, 89.6, 6], [143.0, 59.7, 2], [305.3, 436.0, 10]], "BEB_cross_section_Å²": {"10 eV": 0.604, "12 eV": 1.66, "15 eV": 3.8, "20 eV": 8.86, "30 eV": 16.0, "50 eV": 21.8, "70 eV": 22.9, "100 eV": 22.2, "200 eV": 17.5, "500 eV": 10.3, "1000 eV": 6.25}, "its_peak": {"eV": 72, "Å²": 22.9}, "BEB_rate_coefficient_for_Maxwellian_electrons_m³_per_s": {"kT = 2 eV": {"value": 8.7e-16, "with_the_methods'_highest_and_lowest_ionisation_energies": [8.7e-16, 1.1e-15]}, "kT = 3 eV": {"value": 5.8e-15, "with_the_methods'_highest_and_lowest_ionisation_energies": [5.8e-15, 6.8e-15]}, "kT = 5 eV": {"value": 3.4e-14, "with_the_methods'_highest_and_lowest_ionisation_energies": [3.4e-14, 3.7e-14]}, "kT = 10 eV": {"value": 1.6e-13, "with_the_methods'_highest_and_lowest_ionisation_energies": [1.6e-13, 1.7e-13]}}, "on_G₀W₀'s_levels": {"G₀W₀_levels_[binding_eV,kinetic_eV,electrons,make-up]": [[8.7, 32.8, 4, "76% C 2p"], [9.6, 25.7, 2, "70% S 3p"], [11.8, 26.2, 2, "41% S 3p, 30% C 2p"], [13.1, 25.8, 14, "56% C 2p, 34% H 1s"], [13.6, 29.7, 2, "56% C 2p, 22% H 1s"], [15.1, 27.4, 2, "60% C 2p, 36% H 1s"], [15.4, 26.4, 2, "55% C 2p, 25% H 1s"], [16.0, 23.7, 4, "55% C 2p, 28% H 1s"], [20.3, 31.1, 2, "26% S 3s, 25% H 1s"], [20.8, 48.5, 4, "40% C 2s, 34% H 1s"], [21.2, 41.7, 2, "43% C 2s, 35% H 1s"], [22.7, 119.6, 4, "98% In 4d"], [22.9, 104.2, 6, "83% In 4d"], [23.6, 35.4, 2, "52% C 2s, 34% H 1s"], [25.8, 21.8, 2, "37% S 3s, 31% C 2s"], [83.6, 89.9, 6, "100% In 4p", "DFT's"], [126.8, 60.5, 2, "98% In 4s", "DFT's"], [279.3, 435.5, 10, "99% C 1s", "DFT's"]], "BEB_cross_section_Å²": {"10 eV": 0.554, "12 eV": 1.65, "15 eV": 4.45, "20 eV": 10.1, "30 eV": 18.1, "50 eV": 24.3, "70 eV": 25.3, "100 eV": 24.4, "200 eV": 19.1, "500 eV": 11.2, "1000 eV": 6.8}, "its_peak": {"eV": 70, "Å²": 25.3}, "BEB_rate_coefficient_for_Maxwellian_electrons_m³_per_s": {"kT = 2 eV": 9.1e-16, "kT = 3 eV": 6.4e-15, "kT = 5 eV": 3.8e-14, "kT = 10 eV": 1.9e-13}, "agreement": "Its first level, at 8.67 eV, is 1% above ωB97M-V's vertical ionisation energy without its spin–orbit shift. Its peak is 11% above that on Hartree–Fock's levels, and its rate at kT = 3 eV is 10% above theirs."}, "in_ωB97M-V": {"dipole_moment_D": 3.6, "mean_polarisability_Å³": 18.8}, "atoms_in_ωB97X-D3(BJ)_Å": "In 0.000 0.000 0.000; C -1.354 -1.683 0.167; H -1.900 -1.839 -0.778; H -2.106 -1.512 0.954; H -0.819 -2.619 0.396; C -0.764 2.001 -0.296; H -1.693 2.166 0.273; H -0.030 2.762 0.015; H -0.988 2.180 -1.361; C 2.051 -0.407 -0.591; H 2.683 0.495 -0.558; H 2.064 -0.777 -1.629; H 2.528 -1.185 0.028; C 2.010 1.078 2.687; S 0.448 0.194 2.674; C 1.010 -1.484 2.971; H 1.792 2.120 2.416; H 2.698 0.651 1.944; H 2.459 1.050 3.689; H 1.729 -1.791 2.199; H 1.461 -1.567 3.970; H 0.125 -2.132 2.915", "run_times": ["ωB97X-D3(BJ) relaxations of a neutral species, with its vibrations, and its single points in four functionals and with spin–orbit coupling, and its ions at that structure, its Hartree–Fock orbitals and its dipole in small fields, in PySCF (22 atoms): 919 s on 8 vCPUs (AMD EPYC).", "ωB97X-D3(BJ) single points of a neutral and its cation, with the neutral's Hartree–Fock orbitals and G0W0 levels, in PySCF (22 atoms): 290 s on 8 vCPUs (AMD EPYC)."]}